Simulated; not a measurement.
{"formula": "KPb2LaCl8", "space_group": "Pmmm", "property": "orbital make-up of the electronic states", "method": {"name": "r²SCAN+rVV10, with Löwdin's projections of the states", "program": "our DFT code", "known_error": "In our tests on 61 crystals, our DFT code and VASP agreed within 0.05 eV on a centre and 1 point on a share nine times in ten, but another choice of orbitals often changes a share by 10 to 60% of itself, and typically moves a centre by 0.1 eV, or by 0.3 for an early metal's d and 0.7 for a metal's p."}, "notes": ["Our DFT code projects the states on free atoms' orbitals, made orthogonal by Löwdin's method, and our own script averages over energy, so counts and shares are approximate.", "A shell's centre is the mean energy of the middle 80% of its filled states, over all its element's atoms, and its marks are the means around their 10% and 90% points. Its count includes its share of the bonds, so a formally empty shell has one too.", "Energies are from the valence-band top, and states are counted down to −12 eV, or −17 for K 3p, Pb 6s, Pb 6p, La 5d and Cl 3p. A shell may have gaps between its marks, so its centre is a mean and needn't be a level. Weight in a distant band can pull a mark far out, and the centre too.", "The shares of the highest filled and the lowest empty state are means over any states that are degenerate with them. Those within 0.3 eV can differ, since a flatter band nearby can outweigh that state.", "The rest of the states lies in shells that aren't named, such as most elements' outer s, or in no orbital, as between the atoms. Most metals' empty p shells aren't projected on, so their neighbours' counts and shares take in part of that weight.", "The d shell of La is wide enough to take in part of the neighbours' states, so its weight in the filled states can be too high.", "The f shell of La is empty in the free atom, so its count is mixed in from other states, and its weight in the filled states depends much on the projection.", "r²SCAN puts the empty f levels of La too low, so their share of the lowest empty states can be too high.", "These states are calculated without spin–orbit coupling, which would split Pb 6p.", "The remaining notes are on the crystal's structure and ground state.", "Without spin–orbit coupling, the gap in r²SCAN+rVV10 of a halide of Tl or Pb is typically about 10% too narrow.", "With spin–orbit coupling a gap in r²SCAN+rVV10 is usually too narrow, so it needn't be nearer the real one than the gap without."], "caution": "The crystal's structure or ground state is in some doubt; see the notes after the results.", "structure": {"cell": {"a": 4.95, "b": 7.017, "c": 9.814}, "sites": [["K", "1a", 0, 0, 0], ["Pb", "2t", 0.5, 0.5, 0.2339], ["La", "1c", 0, 0, 0.5], ["Cl", "2o", 0.5, 0.2618, 0], ["Cl", "2p", 0.5, 0.2335, 0.5], ["Cl", "4u", 0, 0.2516, 0.2666]], "relaxed_in": "r²SCAN+rVV10", "starting_structure": "a calculated one from the Alexandria database"}, "values": {"filled_shells": {"K 3p": {"electrons_per_atom": 6.0, "centre_eV": -11.03, "lower_mark_eV": -11.1, "upper_mark_eV": -11.0}, "Pb 6s": {"electrons_per_atom": 2.0, "centre_eV": -5.74, "lower_mark_eV": -7.1, "upper_mark_eV": -0.5}, "Pb 6p": {"electrons_per_atom": 1.2, "centre_eV": null, "lower_mark_eV": null, "upper_mark_eV": -1.4}, "La 5d": {"electrons_per_atom": 1.5, "centre_eV": null, "lower_mark_eV": null, "upper_mark_eV": -1.1}, "La 4f": {"electrons_per_atom": 0.2, "centre_eV": -1.27, "lower_mark_eV": -2.5, "upper_mark_eV": -0.5}, "Cl 3p": {"electrons_per_atom": 5.5, "centre_eV": -1.55, "lower_mark_eV": -2.9, "upper_mark_eV": -0.5}}, "shares_within_0.3_eV_of_the_valence_band_top_percent": {"Cl 3p": 81, "Pb 6s": 17, "Pb 6p": 1, "the rest": 1}, "shares_within_0.3_eV_of_the_conduction_band_bottom_percent": {"Pb 6p": 59, "La 4f": 19, "La 5d": 7, "Cl 3p": 3, "the rest": 13}, "shares_of_the_highest_filled_state_percent": {"Cl 3p": 80, "Pb 6s": 18, "Pb 6p": 1}, "shares_of_the_lowest_empty_state_percent": {"Pb 6p": 74, "La 5d": 8, "Cl 3p": 1, "the rest": 17}}, "ground_state": {"method": "r²SCAN+rVV10", "program": "our DFT code", "energy_above_hull_meV_per_atom": 47, "magnetic_order": "none"}, "notes_on_the_results": {"notes": ["Part of Pb 6p lies far down, among the s bands, which pull its lower mark down to −13.8 eV, and can pull its centre too, which comes out at −4.07 eV, so neither is given as a value.", "Part of La 5d lies far down, among the s bands, which pull its lower mark down to −13.8 eV, and can pull its centre too, which comes out at −3.93 eV, so neither is given as a value.", "The highest energy at which K 3p holds most of the states is −10.90 eV, and the next band begins 3.90 eV above that.", "The remaining notes are on the crystal's structure and ground state.", "The crystal's relaxation moved far from the starting structure.", "The crystal's relaxation began in space group P2/m with 12 atoms in the primitive cell, and ended within 0.03 Å of the higher symmetry of space group Pmmm."]}, "run_times": {"this_property": ["Our DFT code, r²SCAN+rVV10 single point with density of states (12 atoms, 60 k-points, 528-point k-mesh for the density of states): 23 s on 16 vCPUs (Intel Xeon)."]}}